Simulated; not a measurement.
{"material": "Ta(110) on Sr₂TiO₄(001) (K₂NiF₄ structure)", "family": "metal films on oxides and halides", "design": {"metal": "Ta(110)", "substrate": "Sr2TiO4(001)"}, "interface": "Ta(110) on Sr₂TiO₄(001) (K₂NiF₄ structure)", "metal_structure": "bcc", "model": "A clean film on a clean face, at 0 K. It is strained to a common cell with at least six of its atoms to a layer, and never to a smaller one or a multiple of that, even where the two lattices match, so it usually meets the face at many different sites. The work of adhesion is the work to part them, or twice the metal's surface energy if that is less. The contact angle follows from it by the Young–Dupré equation.", "method": "r²SCAN+rVV10 with PAW at 450 eV, in the DFT code. The learned potential PET-MAD searched for the face's reconstruction and the film's placing, and DFT relaxed the lowest that it found, with the ceramic's lower half held and the film's outer layers rigid. There is no dipole correction. Each material's crystal and surface energy, and an insulator's band edges, were calculated once beforehand, and aren't among this design's timed runs.", "check_against_measurements": {"summary": "The work of adhesion was compared with published wetting, mostly read at second hand (Harding 1970, Ogino 1973, Li 1992, Gladkikh 2015, and others). Nearly all is of liquid drops, whose works were divided by 0.78, the median ratio of the liquids' measured tensions to the calculated surface energies. On 46 pairs, changes were 0.73 J/m² off, against 0.84 for predicting none, but changes of substrate alone were no better than predicting none, and Fe, Co and Ni on silica came out about 1 J/m² too low. So the least change is supported only for a change of metal. A single contact angle, fitted to all pairs, does better, at 0.60. Pairs that reacted in the laboratory were left out, though some are allowed here, such as Ti on MgO. The angle was not scored, and the height and the barrier are unchecked. Three pairs that were found later, on Y₂O₃ and BaTiO₃, were missed by 0.4 to 0.6 J/m², and leave those figures nearly as they are. Only 16 of the listed crystals were compared, so the rest are unchecked, as are films of Sb, Bi and compounds.", "properties": {"work of adhesion": {"bar": "missed, with an error in a change of 0.73 J/m² where at most 0.45 was allowed, and 73% of signs right where 80% were needed", "least_change_taken_as_resolved": "0.8 J/m²"}}, "failed": {"a work of adhesion's change between two substrates": "an error in a change of 0.68 J/m², against a bar of 0.45 and 0.60 for predicting no change"}}, "warnings": ["A barrier below about 1 eV may be no barrier at all, since r²SCAN's Fermi level stops near its own conduction edge, which lies up to 0.8 eV below HSE06's.", "There is no Hubbard U, and no spin unless the metal is a magnet, so electrons that pass to the oxide's cations are poorly described."], "caution": "Some of these results are doubtful; see the notes after them.", "work_of_adhesion_J_per_m2": 1.55, "work_to_part_J_per_m2": 1.55, "work_to_part_before_sides_relax_J_per_m2": 3.46, "work_to_part_by_PET_MAD_J_per_m2": 1.22, "given_back_as_sides_relax_J_per_m2": {"film": 1.2, "ceramic": 0.71}, "contact_angle_degrees": 117, "metal_surface_energy_J_per_m2": 2.86, "ceramic_surface_energy_mean_of_both_faces_J_per_m2": 0.91, "first_layer_above_highest_ceramic_atom_angstrom": 2.31, "first_layer_to_nearest_ceramic_atom": {"Ta–O": {"least_angstrom": 2.01, "mean_angstrom": 2.83, "film_atoms": 10, "film_atoms_near_the_least": 5, "near_means_within_angstrom": 0.35}, "Ta–Sr": {"least_angstrom": 3.17, "mean_angstrom": 3.28, "film_atoms": 10, "film_atoms_near_the_least": 10, "near_means_within_angstrom": 0.35}, "Ta–Ti": {"least_angstrom": 4.21, "mean_angstrom": 4.85, "film_atoms": 10, "film_atoms_near_the_least": 5, "near_means_within_angstrom": 0.35}}, "in_the_top_angstrom_of_a_cell_of_the_bare_face": "1 O and 1 Sr", "area_angstrom2": 75.1, "film_principal_strains": [0.0054, -0.0276], "angle_as_laid_between_film_shortest_in_plane_bond_and_face_shortest_repeat_degrees": 15.9, "k_mesh": [5, 2, 1], "electron_barrier_with_HSE06_edges_eV": -0.44, "ceramic_HSE06_gap_on_its_mesh_eV": 3.54, "barrier_range_over_the_middle_atoms_eV": 1.08, "barrier_definition": "The bulk's HSE06 conduction edge, lined up on the electrostatic potential at the slab's middle atoms, less the slab's r²SCAN+rVV10 Fermi level. The range is the span of those atoms' line-ups. That span is between single sites of a thin, relaxed slab, and isn't the mean's error. In 173 test designs the innermost atoms alone moved the mean by at most about 0.25 eV.", "bulk_HSE06_and_r2SCAN_edges_seconds_on_16_CPUs": 85, "crystals": ["Sr₂TiO₄ is indexed in I4/mmm, with a = 3.875 Å, c = 12.558 Å, as DFT relaxed it. It started from the Crystallography Open Database's entry 1517788, which PET-MAD relaxed first."], "structure_relaxed_by_PET_MAD": {"cell_angstrom": [[3.875, 3.875, 0.0], [-7.75, 11.625, 0.0], [0.0, 0.0, 31.05]], "elements": ["O", "O", "O", "O", "O", "Sr", "Sr", "Sr", "Sr", "Sr", "Ti", "Ti", "Ti", "Ti", "Ti", "O", "O", "O", "O", "O", "O", "O", "O", "O", "O", "Sr", "Sr", "Sr", "Sr", "Sr", "O", "O", "O", "O", "O", "O", "O", "O", "O", "O", "Sr", "Sr", "Sr", "Sr", "Sr", "Ti", "Ti", "Ti", "Ti", "Ti", "O", "O", "O", "O", "O", "O", "O", "O", "O", "O", "Sr", "Sr", "Sr", "Sr", "Sr", "O", "O", "O", "O", "O", "Ta", "Ta", "Ta", "Ta", "Ta", "Ta", "Ta", "Ta", "Ta", "Ta", "Ta", "Ta", "Ta", "Ta", "Ta", "Ta", "Ta", "Ta", "Ta", "Ta", "Ta", "Ta", "Ta", "Ta", "Ta", "Ta", "Ta", "Ta", "Ta", "Ta", "Ta", "Ta", "Ta", "Ta", "Ta", "Ta", "Ta", "Ta", "Ta", "Ta"], "positions_angstrom": [[-3.874, 7.753, 5.5], [-3.874, 11.628, 5.5], [0.001, 0.003, 5.5], [0.001, 3.878, 5.5], [0.001, 7.753, 5.5], [-1.941, 9.684, 5.659], [-5.816, 9.684, 5.659], [-5.816, 13.558, 5.659], [1.934, 5.809, 5.659], [-1.941, 5.809, 5.659], [-3.876, 7.748, 7.447], [-3.876, 11.623, 7.447], [-3.876, 15.498, 7.447], [-0.001, 3.873, 7.447], [-0.001, 7.748, 7.447], [-1.939, 7.747, 7.456], [-1.939, 11.622, 7.456], [-5.814, 11.622, 7.456], [1.936, 3.872, 7.456], [-1.939, 3.872, 7.456], [-3.879, 9.686, 7.457], [-3.879, 13.561, 7.457], [-0.004, 1.936, 7.457], [-0.004, 5.811, 7.457], [-0.004, 9.686, 7.457], [-1.938, 9.687, 9.307], [-5.812, 9.687, 9.307], [1.938, 1.938, 9.307], [1.938, 5.812, 9.307], [-1.938, 5.812, 9.307], [-3.875, 7.75, 9.466], [-3.875, 11.625, 9.466], [0.0, 0.0, 9.466], [0.0, 3.875, 9.466], [0.0, 7.75, 9.466], [-1.87, 9.7, 11.86], [-5.836, 9.705, 11.849], [1.946, 1.856, 11.824], [1.937, 5.818, 11.781], [-1.97, 5.839, 11.852], [-3.856, 7.766, 11.935], [-3.858, 11.612, 11.93], [0.016, -0.058, 11.915], [-0.036, 3.866, 11.898], [-0.004, 7.804, 11.931], [-1.913, 9.736, 13.798], [-5.794, 9.672, 13.78], [1.897, 1.894, 13.72], [1.914, 5.758, 13.651], [-1.894, 5.867, 13.774], [-3.853, 9.706, 13.805], [-3.9, 13.542, 13.9], [-0.042, 1.878, 13.771], [0.021, 5.811, 13.736], [0.046, 9.73, 13.95], [-1.869, 7.795, 13.872], [-1.914, 11.647, 13.797], [-5.836, 11.603, 13.88], [1.898, 3.831, 13.729], [-1.935, 3.857, 13.846], [-3.774, 7.78, 15.608], [-3.93, 11.665, 15.594], [3.796, 3.826, 15.566], [-0.061, 3.809, 15.472], [0.172, 7.78, 15.587], [-2.025, 9.945, 15.988], [-5.662, 9.579, 15.975], [-6.108, 13.56, 15.952], [1.793, 5.459, 16.009], [-1.618, 5.956, 15.921], [-1.28, 6.078, 17.902], [-1.048, 3.491, 18.707], [1.629, 5.066, 17.974], [-3.303, 7.728, 18.747], [0.138, 8.626, 18.707], [-4.296, 11.956, 18.735], [-5.56, 9.42, 17.968], [-2.07, 10.199, 17.978], [-6.314, 13.665, 17.929], [-3.792, 14.97, 18.714], [0.898, 6.792, 20.792], [0.207, 4.146, 20.883], [-0.605, 1.44, 20.742], [-1.493, 8.276, 20.834], [-2.203, 5.59, 20.832], [-2.93, 12.674, 20.876], [-3.77, 9.866, 20.751], [-4.618, 7.072, 20.888], [-5.27, 14.168, 20.838], [-6.033, 11.49, 20.848], [-0.651, 6.22, 23.22], [-1.426, 3.507, 23.22], [1.674, 4.67, 23.22], [-2.976, 7.77, 23.22], [0.124, 8.932, 23.22], [-4.526, 12.032, 23.22], [-5.301, 9.32, 23.22], [-2.201, 10.482, 23.22], [-6.851, 13.582, 23.22], [-3.751, 14.745, 23.22], [0.899, 6.801, 25.55], [0.124, 4.088, 25.55], [-0.651, 1.376, 25.55], [-1.426, 8.351, 25.55], [-2.201, 5.638, 25.55], [-2.976, 12.614, 25.55], [-3.751, 9.901, 25.55], [-4.526, 7.188, 25.55], [-5.301, 14.163, 25.55], [-6.076, 11.451, 25.55]]}, "structure_relaxed_by_DFT": {"cell_angstrom": [[3.875, 3.875, 0.0], [-7.75, 11.625, 0.0], [0.0, 0.0, 31.05]], "elements": ["O", "O", "O", "O", "O", "Sr", "Sr", "Sr", "Sr", "Sr", "Ti", "Ti", "Ti", "Ti", "Ti", "O", "O", "O", "O", "O", "O", "O", "O", "O", "O", "Sr", "Sr", "Sr", "Sr", "Sr", "O", "O", "O", "O", "O", "O", "O", "O", "O", "O", "Sr", "Sr", "Sr", "Sr", "Sr", "Ti", "Ti", "Ti", "Ti", "Ti", "O", "O", "O", "O", "O", "O", "O", "O", "O", "O", "Sr", "Sr", "Sr", "Sr", "Sr", "O", "O", "O", "O", "O", "Ta", "Ta", "Ta", "Ta", "Ta", "Ta", "Ta", "Ta", "Ta", "Ta", "Ta", "Ta", "Ta", "Ta", "Ta", "Ta", "Ta", "Ta", "Ta", "Ta", "Ta", "Ta", "Ta", "Ta", "Ta", "Ta", "Ta", "Ta", "Ta", "Ta", "Ta", "Ta", "Ta", "Ta", "Ta", "Ta", "Ta", "Ta", "Ta", "Ta"], "positions_angstrom": [[-3.874, 7.753, 5.5], [-3.874, 11.628, 5.5], [0.001, 0.003, 5.5], [0.001, 3.878, 5.5], [0.001, 7.753, 5.5], [-1.941, 9.684, 5.659], [-5.816, 9.684, 5.659], [-5.816, 13.558, 5.659], [1.934, 5.809, 5.659], [-1.941, 5.809, 5.659], [-3.876, 7.748, 7.447], [-3.876, 11.623, 7.447], [-3.876, 15.498, 7.447], [-0.001, 3.873, 7.447], [-0.001, 7.748, 7.447], [-1.939, 7.747, 7.456], [-1.939, 11.622, 7.456], [-5.814, 11.622, 7.456], [1.936, 3.872, 7.456], [-1.939, 3.872, 7.456], [-3.879, 9.686, 7.457], [-3.879, 13.561, 7.457], [-0.004, 1.936, 7.457], [-0.004, 5.811, 7.457], [-0.004, 9.686, 7.457], [-1.938, 9.687, 9.307], [-5.812, 9.687, 9.307], [1.938, 1.938, 9.307], [1.938, 5.812, 9.307], [-1.938, 5.812, 9.307], [-3.875, 7.75, 9.466], [-3.875, 11.625, 9.466], [0.0, 0.0, 9.466], [0.0, 3.875, 9.466], [0.0, 7.75, 9.466], [-1.876, 9.695, 11.817], [-5.837, 9.715, 11.813], [1.928, 1.877, 11.802], [1.929, 5.828, 11.764], [-1.965, 5.834, 11.817], [-3.863, 7.773, 11.936], [-3.879, 11.628, 11.934], [0.011, -0.047, 11.925], [-0.024, 3.852, 11.906], [-0.002, 7.793, 11.931], [-1.916, 9.734, 13.736], [-5.805, 9.679, 13.738], [1.897, 1.91, 13.714], [1.911, 5.768, 13.637], [-1.904, 5.852, 13.721], [-3.856, 9.704, 13.773], [-3.899, 13.547, 13.859], [-0.051, 1.89, 13.765], [0.009, 5.811, 13.729], [0.038, 9.739, 13.893], [-1.877, 7.792, 13.836], [-1.922, 11.646, 13.754], [-5.839, 11.609, 13.845], [1.893, 3.845, 13.717], [-1.955, 3.865, 13.83], [-3.782, 7.791, 15.561], [-3.925, 11.648, 15.545], [3.813, 3.828, 15.555], [-0.069, 3.824, 15.454], [0.1, 7.803, 15.55], [-1.988, 9.93, 15.951], [-5.684, 9.589, 15.929], [-6.055, 13.586, 15.898], [1.787, 5.481, 16.007], [-1.654, 5.935, 15.922], [-1.302, 6.06, 17.904], [-1.043, 3.455, 18.686], [1.628, 5.035, 17.972], [-3.311, 7.769, 18.698], [0.166, 8.59, 18.698], [-4.273, 11.95, 18.687], [-5.551, 9.43, 17.932], [-2.062, 10.209, 17.944], [-6.279, 13.7, 17.895], [-3.785, 15.018, 18.702], [0.882, 6.778, 20.752], [0.18, 4.13, 20.856], [-0.612, 1.424, 20.713], [-1.487, 8.308, 20.802], [-2.197, 5.587, 20.808], [-2.947, 12.669, 20.842], [-3.771, 9.879, 20.693], [-4.601, 7.109, 20.847], [-5.292, 14.183, 20.795], [-6.02, 11.48, 20.824], [-0.65, 6.214, 23.135], [-1.425, 3.502, 23.135], [1.675, 4.664, 23.135], [-2.975, 7.764, 23.135], [0.125, 8.926, 23.135], [-4.525, 12.026, 23.135], [-5.3, 9.314, 23.135], [-2.2, 10.476, 23.135], [-6.85, 13.576, 23.135], [-3.75, 14.739, 23.135], [0.9, 6.795, 25.466], [0.125, 4.083, 25.466], [-0.65, 1.37, 25.466], [-1.425, 8.345, 25.466], [-2.2, 5.633, 25.466], [-2.975, 12.608, 25.466], [-3.75, 9.895, 25.466], [-4.525, 7.183, 25.466], [-5.3, 14.158, 25.466], [-6.075, 11.445, 25.466]]}, "notes_on_the_results": {"known_limit": "The size of a negative barrier is unsure. Such a value says only that this method finds no barrier, with r²SCAN+rVV10's Fermi level above even HSE06's bulk conduction edge. Electrons can then enter the ceramic and bend its bands over 1 to 3 nm, so the value depends on the depth at which it's read, which here is the middle of a thin slab. On TiO₂ and titanates, and less so on NaTaO₃ and WO₃, a negative value may come more from the line-up than from bending, as it depends on which atoms place the edge. Which atoms place the edge correctly wasn't established.", "warnings": ["The ceramic's top, from which the height is taken, is at its highest O, and 0.28 Å above the bare face's. Of the atoms in its outer 1 Å, 5 of 5 O have risen by 0.18 to 0.28 Å and 1 of 5 Sr has sunk by 0.10 Å. The rest have kept their heights within 0.1 Å."]}, "run_times": ["search of a film's placings with PET-MAD (110 atoms): 64 s on 16 vCPUs (AMD EPYC).", "r²SCAN+rVV10 relaxation of a slab, 5 runs (40 to 110 atoms): 61 to 543 s each on 16 vCPUs (AMD EPYC).", "r²SCAN+rVV10 levels of a slab (110 atoms): 83 s on 16 vCPUs (AMD EPYC)."]}